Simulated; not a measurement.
{"formula": "SrBrF", "space_group": "P4/nmm", "property": "elastic stiffness", "method": {"name": "r²SCAN, from the stresses under strains of about 1% with the atoms relaxed, at 0 K", "program": "dft", "known_error": "In our tests of r²SCAN on semiconductors and insulators without moments, the bulk modulus was typically 6% from the measured one (167 crystals), and the shear modulus 4%, mostly too high (57)."}, "notes": ["The constants are the independent ones, in Voigt's notation, with x along a and y in the plane of a and b.", "The first three moduli are a polycrystal's, as Hill's means of Reuss's and Voigt's bounds, and they give the sound speeds and the Debye temperature. The hydrostatic bulk modulus is a single crystal's, in the limit of zero pressure. The minimum conductivity is Cahill's estimate of what vibrations alone would carry in the same solid fully disordered, at high temperature, and isn't the crystal's.", "An elastically stable crystal can still have unstable vibrations.", "The remaining notes are on the crystal's structure and ground state.", "The gap of a halide in r²SCAN is typically 25 to 35% too narrow, by our tests."], "structure": {"origin_choice": 2, "cell": {"a": 4.218, "c": 7.408}, "sites": [["Sr", "2c", 0.25, 0.25, 0.1836], ["Br", "2c", 0.25, 0.25, 0.65], ["F", "2a", 0.75, 0.25, 0]], "relaxed_in": "r²SCAN", "starting_structure": "a calculated one from the Materials Project"}, "values": {"bulk_modulus_GPa": 42.3, "shear_modulus_GPa": 23.0, "young_modulus_GPa": 58.3, "poisson_ratio": 0.27, "elastically_stable": true, "elastic_constants_GPa": {"C11": 84.6, "C12": 27.0, "C13": 33.7, "C33": 42.7, "C44": 28.6, "C66": 31.0}, "density_g_per_cm3": 4.7, "hydrostatic_bulk_modulus_GPa": 40.1, "bulk_modulus_bounds_GPa": [40.1, 44.5], "shear_modulus_bounds_GPa": [20.4, 25.5], "universal_anisotropy_index": 1.3, "bulk_over_shear_modulus": 1.84, "young_moduli_along_x_y_z_GPa": [58.0, 58.0, 22.3], "linear_compressibilities_along_x_y_z_per_TPa": [3.61, 3.61, 17.7], "longitudinal_sound_speed_km_per_s": 3.94, "transverse_sound_speed_km_per_s": 2.21, "mean_sound_speed_km_per_s": 2.46, "debye_temperature_K": 261, "minimum_lattice_thermal_conductivity_W_per_m_K": 0.59}, "measured": ["The measured bulk modulus is 52 ± 6 GPa (quoted by Kanchana et al., Journal of Physics: Condensed Matter, 2003).", "Crystals usually soften as they warm, so a modulus that is measured at room temperature tends to lie below the true one at 0 K.", "Measured: C11 88.7 GPa.", "Measured: C13 35 GPa.", "Measured: C33 53.3 GPa."], "ground_state": {"method": "r²SCAN", "program": "dft", "energy_above_hull_meV_per_atom": 0, "magnetic_order": "none"}, "run_times": {"this_property": ["r²SCAN relaxation in a fixed cell for the elastic constants, 4 runs (6 atoms, 128 k-points, 4 steps): 15 to 17 s each on 4 vCPUs (AMD EPYC), summing to 63 s."]}}